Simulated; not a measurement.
{"formula": "KSi", "space_group": "I4_1/acd", "property": "Bader charges", "method": {"name": "r²SCAN, with Bader's analysis of the density", "program": "our DFT code", "known_error": "In our tests on over 100 crystals, our DFT code's and VASP's mean charges of an element differed by 0.01 e in the median, and by about 0.3 e at most, in perchlorates, where our DFT code's match a calculation with all the electrons."}, "notes": ["A Bader charge is not an oxidation state: in a salt it's usually smaller, and in an alloy it also counts how the atoms share the space.", "Our own script averages the atoms' charges, and gives any maximum of the density on a bond between two like atoms of a non-metal or metalloid to those atoms.", "The remaining notes are on the crystal's structure and ground state.", "A real form can lie above another if it is made at high pressure or temperature. DFT can also misrank two forms, as r²SCAN puts rutile above anatase, and hcp Co above bcc.", "The gap in r²SCAN is typically 20 to 30% too narrow, by our tests."], "caution": "The crystal's structure or ground state is in some doubt; see the notes after the results.", "structure": {"origin_choice": 2, "cell": {"a": 10.585, "c": 17.207}, "sites": [["K", "16e", 0.1427, 0, 0.25], ["K", "16f", 0.1221, 0.3721, 0.125], ["Si", "32g", 0.0614, 0.1531, 0.4242]], "relaxed_in": "r²SCAN", "starting_structure": "a calculated one from the Materials Project"}, "values": {"mean_charges_e": {"K": 0.75, "Si": -0.75}, "mean_basin_volumes_Å3": {"K": 23.8, "Si": 36.4}}, "ground_state": {"method": "r²SCAN", "program": "our DFT code", "energy_above_hull_meV_per_atom": 15, "magnetic_order": "none"}, "notes_on_the_results": {"notes": ["The remaining notes are on the crystal's structure and ground state.", "The crystal lies 15 meV per atom above another structure of this formula, a measured one (COD 8102921) in space group P-43n."]}, "run_times": {"this_property": ["Our DFT code, r²SCAN single point with Bader charges (32 atoms, 75 k-points): 19 s on 16 vCPUs (AMD EPYC)."]}}